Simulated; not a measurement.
{"formula": "CuTi2O2(PO4)2", "space_group": "P2_1/c", "property": "surface energy and band edges", "of": {"face": "(1 0 -2)", "termination": "O, with Ti at 0.37 Å beneath it as cut"}, "method": {"name": "r²SCAN on a slab, with HSE06 for the band edges that are marked so", "program": "dft", "known_error": "Magnets with a gap are untested, and on ten faces of other crystals ionisation energies were on average 0.8 eV too low in r²SCAN and 0.4 eV off in HSE06, and up to 1.7 and 1.1 too low."}, "notes": ["The slab was started in the crystal's magnetic order, and no other was tried at the face.", "The band edges are the crystal's own, and leave out the face's states in the gap.", "The moments are sizes, for each element's outermost atoms, however deep those lie. Each is within a sphere whose radius is about 0.4 of its atom's shortest bond, so a change in that bond at the face changes the value by that alone.", "The cut breaks 4.4 P–O (1.53 Å) and 4.4 Ti–O (1.75 Å) bonds per nm², for the two new faces together.", "The slab's atoms weren't shaken in DFT, so any distortion that orders the orbitals at the face may have been missed. In our tests with a U on six faces whose ions have a choice of orbitals, shaking lowered two surface energies, by 12 and 23%.", "The slab is bare and stoichiometric. A learned potential (PET-OMat) chose its cut and starting positions, from which r²SCAN relaxed it, with its middle held. A reconstruction may have been missed.", "The remaining notes are on the crystal's structure and ground state.", "A crystal with this formula and space group has been made, but this one began from another, predicted structure, and needn't have the same arrangement of atoms.", "r²SCAN can choose the wrong magnetic order, or give one to a crystal that really has none."], "caution": "Some of these results are doubtful; see the notes after them.", "structure": {"cell": {"a": 7.257, "b": 7.068, "c": 7.476, "beta": 117.89}, "sites": [["Cu", "2a", 0, 0, 0], ["Ti", "4e", 0.2628, 0.2205, 0.7969], ["P", "4e", 0.251, 0.6328, 0.002], ["O", "4e", 0.0577, 0.7374, 0.3976], ["O", "4e", 0.2246, 0.1534, 0.002], ["O", "4e", 0.2418, 0.5201, 0.1726], ["O", "4e", 0.2502, 0.4994, 0.8405], ["O", "4e", 0.4432, 0.7398, 0.5895]], "relaxed_in": "r²SCAN", "starting_structure": "a calculated one from the Open Quantum Materials Database", "slab": {"atoms": 150, "thickness_A": 18.7, "surface_cell": {"a": 7.07, "b": 12.85, "gamma": 90.0}}}, "values": {"surface_energy_J_per_m2": 0.85, "ionisation_energy_eV": 7.2, "electron_affinity_eV": 5.71, "ionisation_energy_hse06_eV": 8.57, "electron_affinity_hse06_eV": 4.54, "gap_at_face_eV": 1.24, "empty_surface_states_below_conduction_bottom_eV": 0.25, "tensile_surface_stress_averaged_over_directions_N_per_m": 3.2, "outer_atoms_move_out_from_slab_middle_A": {"O": -0.02}, "moment_within_spheres_of_topmost_atoms_μB": {"Cu": 0.61}, "their_moment_within_spheres_in_the_crystal_μB": {"Cu": 0.69}}, "ground_state": {"method": "r²SCAN", "program": "dft", "energy_above_hull_meV_per_atom": 0, "magnetic_order": "antiferromagnetic", "kind_of_order_is_decided_in_this_method": false}, "notes_on_the_results": {"notes": ["Relaxing forms new P–O bonds of 1.55 Å in place of severed ones.", "It moves Cu atoms by up to 2.1 Å, so the values are of a face that has rearranged, and may no longer end as it was cut.", "The remaining notes are on the crystal's structure and ground state.", "The magnetic order is undecided, since the lowest states are too close to rank with confidence.", "The gap depends on the order: in r²SCAN and on the same k-points, another state, with a net moment of 1.0 μB per formula unit, has a gap that is 0.08 eV narrower.", "Without a U, the gap in r²SCAN of a compound with moments on an open d shell can be several times too narrow."]}, "run_times": {"this_property": ["The learned potential PET-OMat, first guess at the structure, which DFT may not use (30 atoms): 12 s on 4 vCPUs (AMD EPYC).", "The learned potential PET-OMat, screening and relaxations of candidate slabs, 4 runs: from 2.1 min (at most 96 atoms, 1 face) to 12 min (at most 96 atoms, 10 faces) on 16 vCPUs, summing to 20 min.", "r²SCAN relaxation in a fixed cell, 6 runs (spin-polarised, cell with vacuum): from 87 s (90 atoms, 6 k-points, 7 steps) to 4.0 min (60 atoms, 9 k-points, 9 steps) on 16 vCPUs, summing to 17 min.", "r²SCAN single point, 12 runs (spin-polarised): from 11 s (30 atoms, 36 k-points) to 3.3 min (150 atoms, 6 k-points, cell with vacuum) on 16 vCPUs, summing to 11 min.", "r²SCAN single point with band energies, 4 runs (spin-polarised): from 9 s (30 atoms, 3×3×3 k-mesh, bands at 1 k-point) to 8.2 min (150 atoms, 6 k-points, bands at 17 k-points, cell with vacuum) on 16 vCPUs, summing to 15 min.", "HSE06 single point with band energies (30 atoms, 3×3×3 k-mesh, bands at 2 k-points, spin-polarised): 1.8 min on 16 vCPUs (Intel Xeon).", "HSE06 single point, 3 runs (spin-polarised, cell with vacuum): from 2.9 min (60 atoms, 4 k-points) to 6.7 min (90 atoms, 2 k-points) on 16 vCPUs (Intel Xeon), summing to 13 min.", "Together these used 21 vCPU-hours.", "These runs were for 3 cuts of its faces together."]}}